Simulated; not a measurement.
{"formula": "Sr2Au5Sn2", "space_group": "C2/m", "property": "Mössbauer parameters", "of": {"nucleus": "197Au"}, "method": {"name": "r²SCAN", "program": "dft", "known_error": "Those of linear gold(I) were 11 to 38% too small, and those of square-planar gold(III) up to 1.9 mm/s off, most of all where the measured one is near zero."}, "notes": ["Spin–orbit coupling is left out, which can move the gradients at and beside Au and Sn. In our tests it moved some heavy elements' by next to nothing, and Bi's in Bi₂Se₃ by over half.", "Where the asymmetry is near 1, the signs and Vzz's axis say little.", "The line was fitted to shifts from −1.47 to +2.45 mm/s, so one outside that range may be further off."], "structure": {"cell": {"a": 14.653, "b": 4.816, "c": 7.257, "beta": 116.78}, "sites": [["Sr", "4i", 0.3382, 0, 0.9272], ["Au", "2a", 0, 0, 0], ["Au", "4i", 0.091, 0, 0.7426], ["Au", "4i", 0.3332, 0, 0.3872], ["Sn", "4i", 0.1353, 0, 0.4089]], "relaxed_in": "r²SCAN", "starting_structure": "a calculated one from the Alexandria database"}, "values": {"sites": {"Au1": {"isomer_shift_mm_per_s": null, "quadrupole_splitting_mm_per_s": 4.71, "Vzz_1e21_V_per_m2": 40.3, "asymmetry": 0.8, "Vzz_axis": "along b"}, "Au2": {"isomer_shift_mm_per_s": null, "quadrupole_splitting_mm_per_s": -3.11, "Vzz_1e21_V_per_m2": -26.2, "asymmetry": 0.87, "Vzz_axis": "towards a neighbouring Au"}, "Au3": {"isomer_shift_mm_per_s": null, "quadrupole_splitting_mm_per_s": -2.39, "Vzz_1e21_V_per_m2": -20.0, "asymmetry": 0.9, "Vzz_axis": "along b"}}}, "ground_state": {"method": "r²SCAN", "program": "dft", "energy_above_hull_meV_per_atom": 111, "magnetic_order": "none"}, "notes_on_the_results": {"notes": ["The parameters are for atoms at rest. Velocities are for the γ ray of 77.3 keV. The splitting has the sign of eQVzz, for the ground level's tabulated quadrupole moment Q of +547 mb (Stone, IAEA, INDC(NDS)-0833, 2021). A site's number counts its element's sites in the structure's order.", "At Au1 the isomer shift comes out as +4.66 mm/s.", "At Au2 the isomer shift comes out as +3.75 mm/s.", "At Au3 the isomer shift comes out as +3.65 mm/s.", "By Löwdin's projections in the DFT code, Au1's d orbitals hold 9.64 electrons, and dxy + dx²−y² − (dxz + dyz)/2 − dz² is −0.07, with z along the axis of Vzz; Au2's d orbitals hold 9.69 electrons, and dxy + dx²−y² − (dxz + dyz)/2 − dz² is +0.06, with z along the axis of Vzz; Au3's d orbitals hold 9.68 electrons, and dxy + dx²−y² − (dxz + dyz)/2 − dz² is +0.05, with z along the axis of Vzz. These counts move charge from anions to cations, so they compare only between sites with like neighbours, and to about 0.03 electron. A positive imbalance makes Vzz more positive, but uneven p orbitals, which aren't counted, often outweigh it.", "The isomer shift is against a source in Pt, from the density at the nucleus by a straight line that is fitted to the measured shifts of 12 sites. It misses those by nearly a fifth of their range, so the shift isn't given as a value."]}, "run_times": {"this_property": ["r²SCAN single point with electric field gradients (9 atoms, 1,920 k-points): 47 s on 16 vCPUs (Intel Xeon).", "r²SCAN single point with electric field gradients on a coarser k-mesh as a check (9 atoms, 972 k-points): 2.5 min on 4 vCPUs (Intel Xeon).", "r²SCAN single point (9 atoms, 420 k-points): 14 s on 16 vCPUs (AMD EPYC).", "Together these used 26 vCPU-minutes."]}}